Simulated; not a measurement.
{"formula": "Cu2ZnSiSe4", "space_group": "Pmn2_1", "property": "point defect", "of": {"defect": "Se vacancy", "site": ["Se", "2a", 0, 0.3493, 0.8726]}, "method": {"name": "HSE06 supercell at one k-point, with the atoms relaxed from where r²SCAN left them after a search in PBEsol, and corrected for its size, with r²SCAN's changes of energy in a larger supercell of 160 atoms", "program": "VASP 6.6.1, with our DFT code for the band gap and the permittivities, and pydefect 0.10.1 for the correction", "known_error": "Seven anion vacancies' levels were 0.5 eV from measured ones on average; those tests had no larger supercell and no relaxation in the hybrid."}, "notes": ["Only the nearest neighbours are listed, so longer bonds may be left out. An element's sites are numbered in the order in which the structure lists them.", "The remaining notes are on the crystal's structure and ground state.", "r²SCAN puts Cu's and Ag's filled d levels too high, so such a compound's gap is typically 0.6 to 1.1 eV too narrow, and can close."], "caution": "Some of these results are doubtful; see the notes after them.", "structure": {"cell": {"a": 7.738, "b": 6.772, "c": 6.452}, "sites": [["Cu", "4b", 0.2478, 0.1732, 0], ["Zn", "2a", 0, 0.3484, 0.4898], ["Si", "2a", 0, 0.6687, 0.9899], ["Se", "2a", 0, 0.3493, 0.8726], ["Se", "2a", 0, 0.6813, 0.3471], ["Se", "4b", 0.2399, 0.8369, 0.8703]], "relaxed_in": "r²SCAN", "starting_structure": "a calculated one from the Materials Project"}, "values": {"host_band_gap_eV": 1.75, "stable_charges": [0], "further_charges_may_be_stable": true, "transition_levels": []}, "ground_state": {"method": "r²SCAN", "program": "our DFT code", "energy_above_hull_meV_per_atom": 4, "magnetic_order": "none"}, "notes_on_the_results": {"notes": ["Charges from +2 to 0 were calculated, in a supercell of 64 atoms whose images lie 12.1 Å apart. There, at one mean-value k-point, away from Γ, VASP relaxed 33 defect structures with PBEsol, and then, with r²SCAN, the best at each charge that the defect held. A relaxation stops, often at its first step in the second functional, once it is predicted to gain under 4 meV more in the first or 8 meV in the second, and that gain is counted. One that runs out of steps may have up to 50 meV left. The size correction (after Kumagai and Oba) uses a static permittivity of 9.5 to 10.4 by axis. Each of three sites of Se had its own search through the charges. The numbers here are for the site Se1, on which the defect costs least in r²SCAN, to within 0.1 eV, in mid-gap.", "VASP then relaxed the perfect cell and one of the defect's structures in HSE06, on the same lattice. The perfect cell's atoms moved by up to 0.02 Å, which gained 0.09 eV, and the defect's structures were given the same moves beforehand. The valence-band top is the perfect cell's highest level, moved by r²SCAN's step from its k-point to the true top. The gap of 1.75 eV is HSE06's by our DFT code on r²SCAN's structure, plus the 0.07 eV by which relaxing widened it at the cell's k-point.", "With r²SCAN, VASP also relaxed the states that are stable or nearly so in a larger supercell, of 160 atoms whose images lie 15.5 Å apart, and corrected them likewise. That changed their energies by +0.03 eV at 0. HSE06 wasn't run in that cell, and its energies at those charges are given the same changes.", "The defect seems to be neutral at every Fermi level, with no level found in the gap. No positive state was found to be stable in the gap.", "Counting from the valence-band top, the study from r²SCAN's energies, in HSE06's gap of 1.68 eV on r²SCAN's structure, has no level in the gap.", "At a charge of 0, one Cu atom nearby moves 1.0 Å towards the site, and then has 1 Si at 2.47 Å, 1 Cu at 2.54 Å and 2 Se at 2.55 to 2.61 Å, while one other Cu atom moves 1.0 Å towards the site.", "The defect's own relaxation in HSE06 gained 0.02 eV at 0.", "No run was made at a negative charge, since the search stops where PBEsol shows no level of the defect's own for more electrons, so such a state isn't ruled out.", "The levels on the other sites are only for information, and are from r²SCAN's energies in the first supercell, counted from HSE06's valence-band top. On Se3 it costs 0.26 eV more in mid-gap, and has (0/−2) at 1.22 eV. On Se2 it costs 0.08 eV more in mid-gap, and has (0/−1) at 1.02 eV; (−1/−2) at 1.50 eV. Another site is within 0.1 eV of the cheapest somewhere in the gap, and its acceptor and deepest levels may differ from the reported site's by over 0.25 eV, so the real crystal may have both sites' levels.", "The study in r²SCAN has these doubts, which the hybrid hasn't tested. A separate search, for the crystal's doping limits, found this defect lower in the first supercell, with a formation energy at the valence-band top of 4.62 eV at a charge of −2, though perhaps on another site. So a stable charge or a level may be missing or wrong here.", "Another form of this crystal is 4 meV per atom lower, so this one may be unstable to a distortion that this supercell can't hold."]}, "run_times": {"this_property": ["Our DFT code, r²SCAN single point (16 atoms, 36 k-points): 20 s on 4 vCPUs (AMD EPYC).", "Our DFT code, HSE06 single point with band energies (16 atoms, 54 k-points, bands at 3 k-points): 4.3 min on 16 vCPUs (AMD EPYC).", "Our DFT code, r²SCAN single point with band energies (16 atoms, 54 k-points, bands at 4 k-points): 31 s on 4 vCPUs (Intel Xeon).", "Our DFT code, r²SCAN DFPT Γ-point phonons, permittivity and Born charges with their ground state (16 atoms, 72 k-points, further k-points of its own for the field's response): 24 min on 4 vCPUs (Intel Xeon Platinum 8259CL).", "pydefect, finite-size charge corrections, 27 runs: 2 to 3 s each on 4 vCPUs, summing to 56 s.", "Its runs, timed or not, include those on the perfect crystal, and the semilocal search for the defect's structures."]}}